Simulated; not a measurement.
{"formula": "BaCu2H4", "space_group": "Cc", "property": "band gap", "method": {"name": "HSE06, without phonons or spin–orbit coupling, but for the values that name the coupling", "program": "dft", "known_error": "In our tests on 80 compounds of Cu or Ag, HSE06 missed the measured gap by 0.35 eV on average, and was usually too narrow."}, "notes": ["HSE06's band edges were sought on its k-mesh, at points where the ground state's bands lie at or near their edges, and where its own levels pointed to a narrower gap. So a place that symmetry doesn't fix is usually taken from those bands, and is only rough.", "Coordinates of k are in the reciprocal axes of the conventional cell."], "values": {"band_gap_eV": 2.2, "gap_type": "indirect", "valence_top_at": "near k = (0.43, 0, −0.33)", "conduction_bottom_at": "near k = (0.13, 0.99, 0.08)", "least_direct_gap_eV": 2.77, "least_direct_gap_at": "near k = (0.11, 0.98, 0.11)", "band_gap_with_spin_orbit_eV": 2.18}, "structure": {"cell": {"a": 6.752, "b": 12.732, "c": 5.157, "beta": 126.46}, "sites": [["Ba", "4a", 0, 0.1375, 0], ["Cu", "4a", 0.0218, 0.4925, 0.0821], ["Cu", "4a", 0.3925, 0.169, 0.7926], ["H", "4a", 0.1378, 0.2502, 0.581], ["H", "4a", 0.2195, 0.4858, 0.9825], ["H", "4a", 0.2686, 0.0628, 0.8402], ["H", "4a", 0.4715, 0.1449, 0.548]], "relaxed_in": "r²SCAN", "starting_structure": "a calculated one from the Alexandria database"}, "ground_state": {"method": "r²SCAN", "program": "dft", "energy_above_hull_meV_per_atom": 48, "band_gap_eV": 1.48, "magnetic_order": "none"}, "notes_on_the_results": {"notes": ["The gap with spin–orbit coupling is HSE06's, less the 0.02 eV that the coupling takes from the gap in r²SCAN on this structure."]}, "run_times": {"this_property": ["HSE06 single point with band energies (14 atoms, 90 k-points, bands at 9 k-points): 37 s on 16 vCPUs (Intel Xeon).", "r²SCAN+SOC single point with band energies (14 atoms, 63 k-points, with a search for the band edges over many further k-points): 42 s on 16 vCPUs (Intel Xeon).", "Together these used 21 vCPU-minutes.", "Of these, the runs added for a study of the band edges with spin–orbit coupling (methods run: r²SCAN+SOC) used 11 vCPU-minutes.", "A calculation may also rest on runs that weren't added for it."]}}